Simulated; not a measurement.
{"title": "PH₃(g) → PH₂* + H*, at the two atoms of one dimer (bare Si and bare As) on Si(001)-2×1", "sort": "dissociative adsorption", "process": "epitaxy on Si from the vapour, or its doping, pretreatment or contamination", "equation": "PH₃(g) → PH₂* + H*", "surface": "Si(001)-2×1: rows of dimers, eight to a cell. It is clean. The site is the two atoms of one dimer (Si and As), which are bare. In the equation, * marks a group on the surface.", "molecules": ["phosphine"], "series": [{"series": "dissociative adsorption, as the site's atoms change (reaction: PH₃(g) → PH₂* + H*; crystal: Si; face: (001)-2×1; cover of the other sites: none; site: the two atoms of one dimer)", "what_changes": "the site's atoms", "here": "at the two atoms of one dimer (bare Si and bare As)"}, {"series": "dissociative adsorption, as the reaction changes (crystal: Si; face: (001)-2×1; cover of the other sites: none; at the two atoms of one dimer (bare Si and bare As))", "what_changes": "the reaction", "here": "PH₃(g) → PH₂* + H*"}], "method": {"slab": "The slab has 7 atomic layers, and was built at the bulk's r²SCAN+rVV10 lattice constants. Its lowest two layers are held, as is the underside's ending of H. The top's reconstruction and cover were chosen, and weren't tested against others. For this record DFT relaxed all but the 64 held atoms of the slab's 144 (Si₁₁₁AsH₃₂), in a periodic cell of 15.37 by 15.37 Å at 90° (2.36 nm²) that is 25 Å high.", "dft": "Plane-wave PAW DFT in our DFT code, with a cutoff of 510 eV (around which the plane waves fade out), the single k-point (0.25, 0.25), Gaussian smearing of 0.02 eV and a dipole correction. Each gas is one molecule in a box, at the same cutoff. Structures were converged on r²SCAN+rVV10's own forces, to 0.03 eV/Å unless a doubt says otherwise, by our optimiser, in which a learned potential only chooses the next point. Each energy is then a single point with a search for lower electronic states, magnetic ones included. The values in HSE06-D3(BJ), rev-vdW-DF2 and RPBE are such single points on r²SCAN+rVV10's structures, and not those methods' own minima or saddles. RPBE has no dispersion term, so can put a state that dispersion binds, as it does a large adsorbed molecule, far too high.", "search": "Paths were searched with the potential PET-MAD (PET-MAD-S 1.6, learned from r²SCAN without spin), with D3(BJ) added. From 2 choices of reacting atoms it relaxed 323 poses with the bonds half made, tried to climb from 49 of them to saddles, and drove the bonds from 30 other starts, and found 60 paths, repeats included. The choices were of these sorts: PH₂ goes to the Si atom and H to the As atom; PH₂ goes to the As atom and H to the Si atom. Some of those tries were on this slab with its other bare atoms of group IV capped by H, since the potential can let them catch the fragments. A saddle from there was only a first guess on the bare slab. 3 of the lowest paths were then tried in DFT. The record gives one that runs downhill from the gas if there is one, and otherwise the lowest, preferring those without side reactions. Each saddle has a negative curvature in DFT, and was followed down on both sides. A lower path, or another reaction altogether, may exist. Any barrier between the gas and the path's start wasn't searched for in DFT.", "zero_point_terms": "They are harmonic, from the vibrations of 10 atoms at and around the reacting bonds, with all the others held. Each is for r²SCAN+rVV10's own states, and needn't suit a method whose value is between others. ", "warnings": "The optimiser's points go through the program's interface for dynamics, which can warn of a trajectory's energy whenever the search jumps to an unrelated structure. A real change of electronic state at a given structure shows against its single point, and is then listed as a doubt."}, "known_errors": ["This sort of step missed our check against measurements. Against 3 measured activation energies of hydrides' and HCl's sticking on Si(001) and Ge(001), with zero-point terms added and the lowest of our mechanisms for each, r²SCAN+rVV10 was off by 0.33 eV on average (98% of their mean size), and too low in each. On the same structures the error was 0.26 eV (77%) in HSE06-D3(BJ), 0.21 eV (62%) in rev-vdW-DF2, 0.19 eV (57%) in RPBE. An apparent activation energy of sticking is only a rough measure of the saddle's energy from the gas.", "In 94 random steps of this kind, a second search with two to four times the tries found a path more than 0.1 eV lower, or one with no barrier, in 6, where barriers averaged 1.0 eV. Six slower ones hadn't ended, and neither search can find a mechanism that wasn't among its routes.", "On our structures, mostly of non-metals, VASP's single points repeated 133 of r²SCAN+rVV10's barriers to 0.008 eV on average (1% of their mean size), and 159 reaction energies to 0.012 eV (1%). A finer k-mesh moved such values by under 0.01 eV on average (under 1%), and by 0.17 eV at most.", "Energies are electronic ones, extrapolated to no smearing, with no zero-point, thermal or entropy terms and no spin–orbit coupling. They hold for this slab and coverage, and the slab's size wasn't varied for this case."], "doubts": ["Some of these results are doubtful; see the notes after them."], "reacting_bonds": {"site_and_mechanism": "PH₂ goes to the Si atom and H to the As atom", "bonds_to_form": ["P145–Si11", "H146–As12"], "bonds_to_break": ["P145–H146"]}, "outcome": "One saddle was found on the path.", "values": [{"quantity": "barrier", "definition": "The energy of the saddle less that of the adsorbed complex. The path itself starts 0.42 eV above the latter, and no barrier between those two was calculated.", "eV": {"r²SCAN+rVV10": 1.33, "HSE06-D3(BJ)": 1.45, "rev-vdW-DF2": 1.19, "RPBE": 1.2}, "agreement": "The slab's 3 methods with dispersion span 0.26 eV, or 20% of r²SCAN+rVV10's value.", "zero_point_term_to_add_eV": {"r²SCAN+rVV10": -0.1}}, {"quantity": "saddle's energy from the gas", "definition": "The energy of the saddle less that of the reactants apart. It's negative where the saddle lies below the gas's level.", "eV": {"r²SCAN+rVV10": 0.02, "HSE06-D3(BJ)": 0.01, "rev-vdW-DF2": 0.05, "RPBE": 0.49}, "agreement": "The slab's 3 methods with dispersion agree on the sign, and span 0.04 eV.", "zero_point_term_to_add_eV": {"r²SCAN+rVV10": -0.01}}, {"quantity": "reverse barrier", "definition": "The energy of the saddle less that of the path's end.", "eV": {"r²SCAN+rVV10": 1.11, "HSE06-D3(BJ)": 1.18, "rev-vdW-DF2": 1.05, "RPBE": 1.09}, "agreement": "The slab's 3 methods with dispersion span 0.13 eV, or 12% of r²SCAN+rVV10's value.", "zero_point_term_to_add_eV": {"r²SCAN+rVV10": -0.06}}, {"quantity": "adsorption energy", "definition": "The energy of the adsorbed complex less that of the reactants apart. It's negative where the gas binds, before it reacts. Only places near the reacting sites were searched.", "eV": {"r²SCAN+rVV10": -1.31, "HSE06-D3(BJ)": -1.44, "rev-vdW-DF2": -1.15, "RPBE": -0.72}, "agreement": "The slab's 3 methods with dispersion agree on the sign, and span 0.29 eV, or 22% of r²SCAN+rVV10's value. RPBE, without dispersion, has the same sign as r²SCAN+rVV10.", "zero_point_term_to_add_eV": {"r²SCAN+rVV10": 0.09}}, {"quantity": "reaction energy", "definition": "The energy of the path's end less that of the reactants apart. It's negative where the step releases energy. The product is the minimum in which this path ends, and may not be the lowest.", "eV": {"r²SCAN+rVV10": -1.09, "HSE06-D3(BJ)": -1.17, "rev-vdW-DF2": -1.0, "RPBE": -0.6}, "agreement": "The slab's 3 methods with dispersion agree on the sign, and span 0.17 eV, or 16% of r²SCAN+rVV10's value. RPBE, without dispersion, has the same sign as r²SCAN+rVV10.", "zero_point_term_to_add_eV": {"r²SCAN+rVV10": 0.05}}], "rate_constants": {"about": "log₁₀ of rates in s⁻¹ over one saddle at one site, by harmonic transition-state theory. Each takes its method's energies, and r²SCAN+rVV10's quantum vibrations of the atoms that the zero-point terms cover, with those under 50 cm⁻¹ raised to that. The spread is that of the methods with dispersion. It isn't the whole error, since tunnelling, other paths, anharmonic motion and the other atoms' entropy are left out. None is given where a barrier is too low for the theory, or from a molecule that the method binds by under 3kT. They haven't been checked against measurements, and aren't rates of growth or etching.", "tables": [{"of": "From the gas over the saddle. It's for a free site and an ideal gas at 1 Torr, and holds while adsorbed molecules mostly desorb again. None is given where they would mostly fill the site.", "rates": [{"celsius": 400, "log10_per_second": {"r²SCAN+rVV10": 2.0, "HSE06-D3(BJ)": 2.0, "rev-vdW-DF2": 1.8, "RPBE": -1.6}, "spread_in_decades": 0.2}, {"celsius": 600, "log10_per_second": {"r²SCAN+rVV10": 2.1, "HSE06-D3(BJ)": 2.2, "rev-vdW-DF2": 1.9, "RPBE": -0.6}, "spread_in_decades": 0.3}, {"celsius": 800, "log10_per_second": {"r²SCAN+rVV10": 2.3, "HSE06-D3(BJ)": 2.3, "rev-vdW-DF2": 2.1, "RPBE": 0.0}, "spread_in_decades": 0.2}, {"celsius": 1000, "log10_per_second": {"r²SCAN+rVV10": 2.4, "HSE06-D3(BJ)": 2.4, "rev-vdW-DF2": 2.3, "RPBE": 0.5}, "spread_in_decades": 0.1}]}, {"of": "From the adsorbed complex over the saddle. The molecule can desorb instead, so this doesn't rank gases by how readily they react. ", "rates": [{"celsius": 400, "log10_per_second": {"r²SCAN+rVV10": 3.2, "HSE06-D3(BJ)": 2.3, "rev-vdW-DF2": 4.2, "RPBE": 4.1}, "spread_in_decades": 1.9}, {"celsius": 600, "log10_per_second": {"r²SCAN+rVV10": 5.3, "HSE06-D3(BJ)": 4.6, "rev-vdW-DF2": 6.1, "RPBE": 6.0}, "spread_in_decades": 1.5}, {"celsius": 800, "log10_per_second": {"r²SCAN+rVV10": 6.7, "HSE06-D3(BJ)": 6.1, "rev-vdW-DF2": 7.3, "RPBE": 7.3}, "spread_in_decades": 1.2}, {"celsius": 1000, "log10_per_second": {"r²SCAN+rVV10": 7.6, "HSE06-D3(BJ)": 7.1, "rev-vdW-DF2": 8.1, "RPBE": 8.1}, "spread_in_decades": 1.0}]}, {"of": "Backwards from the path's end over the saddle.", "rates": [{"celsius": 400, "log10_per_second": {"r²SCAN+rVV10": 4.7, "HSE06-D3(BJ)": 4.1, "rev-vdW-DF2": 5.1, "RPBE": 4.8}, "spread_in_decades": 1.0}, {"celsius": 600, "log10_per_second": {"r²SCAN+rVV10": 6.5, "HSE06-D3(BJ)": 6.1, "rev-vdW-DF2": 6.8, "RPBE": 6.6}, "spread_in_decades": 0.7}, {"celsius": 800, "log10_per_second": {"r²SCAN+rVV10": 7.6, "HSE06-D3(BJ)": 7.3, "rev-vdW-DF2": 7.9, "RPBE": 7.8}, "spread_in_decades": 0.6}, {"celsius": 1000, "log10_per_second": {"r²SCAN+rVV10": 8.4, "HSE06-D3(BJ)": 8.2, "rev-vdW-DF2": 8.7, "RPBE": 8.5}, "spread_in_decades": 0.5}]}]}, "notes": ["HSE06-D3(BJ)'s values are less sure, since the program warned of the surface before the step, the saddle, the path's end and the adsorbed complex (dispersion reference change, gap may close)."], "states": {"about": "All of these are r²SCAN+rVV10's, unless a key names another method. An atom's number is its place in the cell, and a bonded neighbour is any atom within about 1.3 times the sum of the covalent radii, which at a saddle can be a mere contact. Energies count from the surface before the step, with any arriving gas far away. An imaginary wavenumber is from DFT's curvature along a direction that the optimiser's model gave, so its size is a lower limit. Stiff vibrations are the harmonic ones above 1300 cm⁻¹, of the atoms around the reacting bonds alone. Bader's charges are left out where their basins were doubtful, and on a slab with covalent bonds between like atoms, where their signs can mislead. Löwdin's are on another scale, and are too positive by the electrons that their orbitals miss, as their mean shows. Atoms' moments are Hirshfeld's. A slab's gap and edges are those of the whole thin slab at its k-points, surface states and underside included, so they aren't the material's own. Those points omit Γ, so they can overstate even the slab's gap, and serve only to compare states. Where a molecule has no bound empty level, its LUMO is a state of its box. The dipole is the whole cell's, and is positive where its positive end is on top.", "in_order": [{"state": "the surface before the step", "is": "a minimum", "bonded_neighbours_Å": {"Si11": "Si23 2.35, Si27 2.35, As12 2.42", "As12": "Si11 2.42, Si28 2.43, Si24 2.43"}, "loewdin_charges_e": {"Si11": 0.14, "As12": -0.1, "mean of all atoms": 0.04}, "moments_muB": {"cell": 1.0, "Si11": 0.56}, "gap_eV": {"r²SCAN+rVV10": 0.6, "HSE06-D3(BJ)": 0.96}, "band_edges_from_the_vacuum_eV": {"r²SCAN+rVV10": {"highest_filled": -5.32, "lowest_empty": -4.72}, "HSE06-D3(BJ)": {"highest_filled": -5.47, "lowest_empty": -4.52}}, "dipole_e_Å": -0.32}, {"state": "the arriving gas", "is": "a molecule of PH₃", "lengths_Å": {"P145–H146": 1.42}, "stiff_vibrations_per_cm": [2395, 2403, 2405], "bonded_neighbours_Å": {"P145": "H146 1.42, H147 1.42, H148 1.42", "H146": "P145 1.42"}, "loewdin_charges_e": {"P145": 0.06, "H146": 0.04, "mean of all atoms": 0.05}, "homo_lumo_gap_eV": {"r²SCAN+rVV10": 6.77, "HSE06-D3(BJ)": 6.92}}, {"state": "the adsorbed complex", "is": "a minimum off the path, the lowest that was found with the gas whole, which may lie at another site", "energy_eV": -1.31, "lengths_Å": {"P145–H146": 1.41, "P145–Si5": 2.29, "P145–Si21": 3.65}, "stiff_vibrations_per_cm": [2388, 2461, 2474], "bonded_neighbours_Å": {"Si5": "P145 2.29, Si17 2.36, Si21 2.36, Si6 2.43", "Si21": "Si37 2.34, Si5 2.36, Si40 2.38, Si9 2.39", "P145": "H147 1.41, H148 1.41, H146 1.41, Si5 2.29", "H146": "P145 1.41"}, "loewdin_charges_e": {"Si5": 0.1, "Si21": 0.04, "P145": 0.47, "H146": 0.07, "mean of all atoms": 0.04}, "moments_muB": {"cell": 1.0, "Si11": 0.56}, "gap_eV": {"r²SCAN+rVV10": 0.69, "HSE06-D3(BJ)": 1.04}, "dipole_e_Å": 0.2, "other_bonds_since_the_reactants": "Si5–P145 formed"}, {"state": "the path's start", "is": "a minimum", "energy_eV": -0.89, "lengths_Å": {"P145–Si11": 2.3, "H146–As12": 3.82, "P145–H146": 1.41}}, {"state": "the saddle", "is": "a saddle", "energy_eV": 0.02, "lengths_Å": {"P145–Si11": 2.28, "H146–As12": 1.92, "P145–H146": 1.65}, "angles_deg": {"H146–P145–Si11": 83, "P145–H146–As12": 120}, "imaginary_wavenumber_per_cm": 900, "stiff_vibrations_per_cm": [1305, 2324, 2446], "bonded_neighbours_Å": {"Si11": "P145 2.28, Si27 2.34, Si23 2.34, As12 2.43", "As12": "H146 1.92, Si24 2.42, Si28 2.43, Si11 2.43", "P145": "H148 1.41, H147 1.42, H146 1.65, Si11 2.28", "H146": "P145 1.65, As12 1.92"}, "loewdin_charges_e": {"Si11": 0.19, "As12": -0.06, "P145": 0.23, "H146": 0.08, "mean of all atoms": 0.04}, "moments_muB": {"cell": 1.0, "Si4": 0.15, "Si15": 0.15, "Si7": 0.14}, "gap_eV": {"r²SCAN+rVV10": 0.12, "HSE06-D3(BJ)": 0.2}, "dipole_e_Å": 0.13}, {"state": "the path's end", "is": "a minimum", "energy_eV": -1.09, "lengths_Å": {"P145–Si11": 2.26, "H146–As12": 1.51, "P145–H146": 3.51}, "stiff_vibrations_per_cm": [2173, 2361, 2373], "bonded_neighbours_Å": {"Si11": "P145 2.26, Si27 2.36, Si23 2.36, As12 2.45", "As12": "H146 1.51, Si28 2.42, Si24 2.43, Si11 2.45", "P145": "H148 1.42, H147 1.42, Si11 2.26", "H146": "As12 1.51"}, "loewdin_charges_e": {"Si11": 0.23, "As12": 0.14, "P145": 0.01, "H146": 0.06, "mean of all atoms": 0.04}, "moments_muB": {"cell": 1.0, "Si4": 0.16, "Si7": 0.13, "Si15": 0.13}, "gap_eV": {"r²SCAN+rVV10": 0.12, "HSE06-D3(BJ)": 0.19}, "dipole_e_Å": -0.17}]}, "structures": {"about": "Positions in Å of the reacting groups and the atoms that hold them, with the vacuum along +z. The slab is periodic in its plane, so two bonded atoms may be printed a cell apart. The minima and saddles are r²SCAN+rVV10's.", "the path's start": "Si11 8.63 7.69 14.70; As12 10.99 7.69 15.15; Si23 7.79 5.73 13.70; Si24 11.39 5.73 13.76; Si27 7.79 9.64 13.70; Si28 11.39 9.65 13.76; P145 7.91 7.68 16.88; H146 8.33 6.59 17.66; H147 6.51 7.67 17.08; H148 8.32 8.78 17.66", "the saddle": "Si11 8.50 7.68 14.80; As12 10.92 7.69 14.97; Si23 7.78 5.73 13.73; Si24 11.40 5.65 13.74; Si27 7.78 9.64 13.72; Si28 11.41 9.73 13.75; P145 8.67 7.63 17.08; H146 10.26 7.38 16.74; H147 7.54 7.20 17.84; H148 8.74 8.99 17.45", "the path's end": "Si11 8.40 7.70 14.95; As12 10.85 7.69 14.83; Si23 7.79 5.77 13.73; Si24 11.40 5.60 13.72; Si27 7.79 9.61 13.72; Si28 11.40 9.77 13.72; P145 7.93 7.54 17.16; H146 11.31 7.69 16.27; H147 6.53 7.69 16.93; H148 8.12 8.93 17.40"}, "notes_on_the_results": {"doubts": ["In the adsorbed complex the molecule is bonded to Si5, outside the named site. So a value that counts from or to that complex isn't this site's own.", "The path's start lies 0.42 eV above the adsorbed complex. No path up to it was converged, so a higher saddle may lie there. Or a much easier way may start from that complex."]}, "run_times": ["relaxations with the learned potential PET-MAD and D3(BJ) (144 atoms): 69 s on 8 vCPUs (AMD EPYC).", "r²SCAN+rVV10 relaxation in our DFT code, with the learned potential PET-MAD choosing the steps, 5 runs (144 to 148 atoms): 276 to 593 s each on 16 vCPUs (AMD EPYC).", "r²SCAN+rVV10 single point in our DFT code, with a search for lower electronic states, 8 runs (144 to 148 atoms): 174 to 662 s each on 16 vCPUs (AMD EPYC, Intel Xeon).", "search for the step's paths with the learned potential PET-MAD and D3(BJ), 3 runs (148 to 162 atoms): 2,131 to 4,472 s each on 16 vCPUs (AMD EPYC).", "r²SCAN+rVV10 relaxation of a molecule in our DFT code, with the learned potential PET-MAD choosing the steps, 2 runs (4 atoms): 12 to 22 s each on 8 vCPUs (AMD EPYC).", "r²SCAN+rVV10 single point of a molecule in our DFT code, with a search for lower electronic states (4 atoms): 16 s on 8 vCPUs (AMD EPYC).", "r²SCAN+rVV10 search for saddles and their ends in our DFT code, with the learned potential PET-MAD choosing the steps (148 atoms): 3,761 s on 16 vCPUs (AMD EPYC).", "rev-vdW-DF2 single point of a molecule in our DFT code, with a search for lower electronic states (4 atoms): 9 s on 8 vCPUs (AMD EPYC).", "RPBE single point of a molecule in our DFT code, with a search for lower electronic states (4 atoms): 6 s on 8 vCPUs (AMD EPYC).", "HSE06-D3(BJ) single point of a molecule in our DFT code, with a search for lower electronic states (4 atoms): 10 s on 8 vCPUs (AMD EPYC).", "rev-vdW-DF2 single point in our DFT code, with a search for lower electronic states (144 atoms): 156 s on 16 vCPUs (AMD EPYC).", "RPBE single point in our DFT code, with a search for lower electronic states (144 atoms): 97 s on 16 vCPUs (AMD EPYC).", "HSE06-D3(BJ) single point in our DFT code, with a search for lower electronic states (144 atoms): 25 s on one H200.", "rev-vdW-DF2 single points on 3 structures in our DFT code, with a search for lower electronic states (148 atoms): 1,067 s on 16 vCPUs (AMD EPYC).", "RPBE single points on 3 structures in our DFT code, with a search for lower electronic states (148 atoms): 405 s on 16 vCPUs (AMD EPYC).", "HSE06-D3(BJ) single points on 3 structures in our DFT code, with a search for lower electronic states (148 atoms): 1,992 s on 16 vCPUs (AMD EPYC).", "r²SCAN+rVV10 force constants by finite differences in our DFT code, 4 runs (144 to 148 atoms): 960 to 5,467 s each on 16 vCPUs (AMD EPYC, Intel Xeon).", "r²SCAN+rVV10 force constants by finite differences in our DFT code (4 atoms): 36 s on 8 vCPUs (AMD EPYC)."]}